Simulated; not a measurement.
{"formula": "BaCa3Te4", "space_group": "P6_3/mmc", "property": "band gap under pressure", "method": {"name": "r²SCAN+rVV10, from cells of slightly less and more volume with the shape and atoms relaxed, at 0 K", "program": "dft", "known_error": "In our tests of r²SCAN on nine mostly stiff crystals without moments, the gap's dE/d ln V was on average 1.0 eV from the measured one and its dE/dP 7 meV per GPa, though a soft crystal's error per GPa can be many times that."}, "notes": ["The slopes leave out spin–orbit coupling, which can change them.", "The remaining notes are on the crystal's structure and ground state.", "The gap in r²SCAN+rVV10 is typically 20 to 30% too narrow, by our tests.", "With spin–orbit coupling a gap in r²SCAN+rVV10 is usually too narrow, so it needn't be nearer the real one than the gap without."], "values": {"gap_slope_with_pressure_meV_per_GPa": -58.9, "gap_slope_with_log_volume_eV": 2.28, "least_direct_gap_slope_with_log_volume_eV": 1.3, "hydrostatic_bulk_modulus_GPa": 38.6}, "structure": {"cell": {"a": 4.573, "c": 30.438}, "sites": [["Ba", "2c", "1/3", "2/3", 0.25], ["Ca", "2a", 0, 0, 0], ["Ca", "4f", "1/3", "2/3", 0.6185], ["Te", "4e", 0, 0, 0.1772], ["Te", "4f", "1/3", "2/3", 0.0593]], "relaxed_in": "r²SCAN+rVV10", "starting_structure": "a calculated one from the Alexandria database"}, "ground_state": {"method": "r²SCAN+rVV10", "program": "dft", "energy_above_hull_meV_per_atom": 31, "band_gap_eV": 1.68, "band_gap_with_spin_orbit_eV": 1.49, "magnetic_order": "none"}, "notes_on_the_results": {"notes": ["With 2% less and more volume (steps of 0.02 in ln V), and the shape and atoms relaxed, the pressure changes by +0.80 and −0.74 GPa, which is a bulk modulus of 38.6 GPa. Each 1% of volume changes a by 0.35% and c by 0.30%.", "The r²SCAN+rVV10 gap changes by −47 meV when squeezed and by +44 meV when stretched, so dE/d ln V is 2.28 eV and dE/dP is −58.9 meV per GPa.", "The least direct gap changes by −27 meV when squeezed and by +25 meV when stretched, so its dE/d ln V is 1.30 eV and its dE/dP is −33.6 meV per GPa."]}, "run_times": {"this_property": ["r²SCAN+rVV10 relaxation in a fixed cell, 5 runs (16 atoms, 128 k-points): from 12 s (1 step) to 17 s (3 steps) on 16 vCPUs (AMD EPYC), summing to 74 s.", "r²SCAN+rVV10 single point with band energies, 3 runs (16 atoms, 25 k-points, bands at 20 k-points): 7 to 10 s each on 16 vCPUs (AMD EPYC), summing to 26 s.", "Together these used 27 vCPU-minutes."]}}